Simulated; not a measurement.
{"formula": "La2Pt6As", "space_group": "C2/m", "property": "Bader charges", "method": {"name": "r²SCAN, with Bader's analysis of the density", "program": "our DFT code", "known_error": "In our tests on over 100 crystals, our DFT code's and VASP's mean charges of an element differed by 0.01 e in the median, and by about 0.3 e at most, in perchlorates, where our DFT code's match a calculation with all the electrons."}, "notes": ["Sites are numbered by element in the order of the structure's list, and are given only where an element's atoms differ by 0.05 e or more.", "A Bader charge is not an oxidation state: in a salt it's usually smaller, and in an alloy it also counts how the atoms share the space.", "Our own script averages the atoms' charges, and gives any maximum of the density on a bond between two like atoms of a non-metal or metalloid to those atoms.", "Electrons between the atoms, as in an electride, count as an atom's unless the density has a maximum there.", "The values leave out spin–orbit coupling."], "structure": {"cell": {"a": 9.9, "b": 5.684, "c": 6.325, "beta": 103.93}, "sites": [["La", "4i", 0.3622, 0, 0.1545], ["Pt", "4i", 0.119, 0, 0.6911], ["Pt", "8j", 0.1407, 0.2531, 0.3145], ["As", "2a", 0, 0, 0]], "relaxed_in": "r²SCAN", "starting_structure": "a calculated one from the Alexandria database"}, "values": {"mean_charges_e": {"La": 1.66, "Pt": -0.57, "As": 0.11}, "charges_of_unlike_sites_e": {"Pt1": -0.52, "Pt2": -0.6}, "mean_basin_volumes_Å3": {"La": 19.2, "Pt": 19.9, "As": 15.2}}, "ground_state": {"method": "r²SCAN", "program": "our DFT code", "energy_above_hull_meV_per_atom": 92, "magnetic_order": "none"}, "run_times": {"this_property": ["Our DFT code, r²SCAN single point with Bader charges (9 atoms, 540 k-points): 13 s on 16 vCPUs (AMD EPYC)."]}}